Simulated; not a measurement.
{"formula": "MnV2Se4", "space_group": "C2/m", "property": "band gap and magnetic moments under pressure", "method": {"name": "r²SCAN, from cells of slightly less and more volume with the shape and atoms relaxed, at 0 K", "program": "dft", "known_error": "In our tests of r²SCAN on nine mostly stiff crystals without moments, the gap's dE/d ln V was on average 1.0 eV from the measured one and its dE/dP 7 meV per GPa, though a soft crystal's error per GPa can be many times that, and those tests say nothing of a magnet's slopes."}, "notes": ["The remaining notes are on the crystal's structure and ground state.", "r²SCAN can choose the wrong magnetic order, or give one to a crystal that really has none."], "caution": "Some of these results are doubtful; see the notes after them.", "structure": {"cell": {"a": 13.545, "b": 3.687, "c": 6.245, "beta": 115.35}, "sites": [["Mn", "2a", 0, 0, 0], ["V", "4i", 0.2548, 0, 0.2949], ["Se", "4i", 0.1199, 0, 0.4633], ["Se", "4i", 0.3588, 0, 0.0167]], "relaxed_in": "r²SCAN", "starting_structure": "a calculated one from the Open Quantum Materials Database"}, "values": {"gap_slope_with_pressure_meV_per_GPa": -8.5, "gap_slope_with_log_volume_eV": 0.55, "least_direct_gap_slope_with_log_volume_eV": 0.42, "log_moment_slope_with_log_volume": 0.35, "hydrostatic_bulk_modulus_GPa": 64.7}, "ground_state": {"method": "r²SCAN", "program": "dft", "energy_above_hull_meV_per_atom": 1, "band_gap_eV": 0.53, "magnetic_order": "antiferromagnetic"}, "notes_on_the_results": {"notes": ["With 2% less and more volume (steps of 0.02 in ln V), and the shape and atoms relaxed, in the same magnetic order, the pressure changes by +1.35 and −1.24 GPa, which is a bulk modulus of 64.7 GPa. Each 1% of volume changes a by 0.41%, b by 0.27% and c by 0.28%, and the angles too.", "The r²SCAN gap changes by −12 meV when squeezed and by +10 meV when stretched, so dE/d ln V is 0.55 eV and dE/dP is −8.5 meV per GPa.", "The least direct gap changes by −9 meV when squeezed and by +8 meV when stretched, so its dE/d ln V is 0.42 eV and its dE/dP is −6.4 meV per GPa.", "The integral of the spin density's size, which is 1.36 μB per atom, changes by −0.71% when squeezed and by +0.68% when stretched, so d ln m/d ln V is 0.35.", "A slope of under 1 eV in the volume is within the method's error, so even its sign is unsure.", "The remaining notes are on the crystal's structure and ground state.", "In its magnetic order, a distortion shifts atoms by up to 0.02 Å, which is averaged out in the structure that is given.", "Without a U, the gap in r²SCAN of a compound with moments on an open d shell can be several times too narrow."]}, "run_times": {"this_property": ["r²SCAN relaxation in a fixed cell, 7 runs (14 atoms, 150 k-points, spin-polarised): from 42 s (1 step) to 4.1 min (5 steps) on 16 vCPUs (AMD EPYC), summing to 14 min.", "r²SCAN single point with band energies, 3 runs (14 atoms, 150 k-points, spin-polarised): from 39 s (bands at 44 k-points) to 54 s (bands at 63 k-points) on 16 vCPUs (AMD EPYC), summing to 2.4 min.", "Together these used 4.5 vCPU-hours."]}}